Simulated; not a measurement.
{"formula": "Ca3Al2P4", "space_group": "C2/c", "property": "point defect", "of": {"defect": "Al on Ca's site", "site": ["Ca", "4e", 0, 0.0986, 0.25]}, "method": {"name": "HSE06 supercell at one k-point, with the atoms held where r²SCAN left them after a search in PBEsol, and corrected for its size", "program": "VASP 6.6.1, with our DFT code for the band gap and the permittivities, and pydefect 0.10.1 for the correction", "known_error": "This sort of defect wasn't checked systematically, but donors' levels deeper than 0.1 eV were 0.3 eV from measured ones on average, and anion vacancies' 0.5 eV."}, "notes": ["Only the nearest neighbours are listed, so longer bonds may be left out.", "The remaining notes are on the crystal's structure and ground state.", "The gap in r²SCAN is typically 20 to 30% too narrow, by our tests."], "caution": "Some of these results are doubtful; see the notes after them.", "values": {"host_band_gap_eV": 1.93, "stable_charges": [1, 0, -1], "transition_levels": [{"charges": "+1/0", "above_valence_band_eV": 1.31, "below_conduction_band_eV": 0.62}, {"charges": "0/-1", "above_valence_band_eV": 1.54, "below_conduction_band_eV": 0.39}]}, "structure": {"cell": {"a": 12.631, "b": 9.821, "c": 6.46, "beta": 90.39}, "sites": [["Ca", "4e", 0, 0.0986, 0.25], ["Ca", "8f", 0.1206, 0.3708, 0.972], ["Al", "8f", 0.2037, 0.124, 0.5892], ["P", "8f", 0.1136, 0.3281, 0.4765], ["P", "8f", 0.1558, 0.0859, 0.9359]], "relaxed_in": "r²SCAN", "starting_structure": "a calculated one from the Materials Project"}, "ground_state": {"method": "r²SCAN", "program": "our DFT code", "energy_above_hull_meV_per_atom": 0, "magnetic_order": "none"}, "notes_on_the_results": {"notes": ["Charges from +1 to −3 were calculated, in a supercell of 54 atoms whose images lie 9.8 Å apart. There, at one mean-value k-point, away from Γ, VASP relaxed 19 defect structures with PBEsol, and then, with r²SCAN, the best at each charge that the defect held. A relaxation stops, often at its first step in the second functional, once it is predicted to gain under 4 meV more in the first or 8 meV in the second, and that gain is counted. One that runs out of steps may have up to 50 meV left. The size correction (after Kumagai and Oba) uses a static permittivity of 14 to 22 by axis. Of two sites it is on the one that is lowest at a charge of +1, by 0.41 eV in PBEsol. Its other charges were started only there, and on another site its levels may differ.", "VASP then ran HSE06 on four of the defect's structures and on the perfect cell, with the atoms held. Those are the states that were stable in r²SCAN or might become so, and the hybrid hasn't tested any other charge. The valence-band top is the perfect cell's highest level, moved by r²SCAN's step from its k-point to the true top, and the gap of 1.9 eV is HSE06's by our DFT code.", "As the Fermi level rises through the gap, the defect's charge goes from +1 to 0, then −1. (+1/0) lies 1.31 eV above the valence-band top and 0.62 eV below the conduction-band bottom. (0/−1) lies 1.54 eV above the valence-band top and 0.39 eV below the conduction-band bottom.", "Counting from the valence-band top, the study from r²SCAN's energies, in the same gap, has (+1/0) at 1.28 eV; (0/−1) at 1.61 eV.", "At a charge of +1, it has 6 P at 2.55 to 3.06 Å and 2 Al at 3.34 Å, where Ca had 6 P at 2.84 to 3.04 Å and 2 Al at 3.38 Å. At a charge of 0, with one unpaired electron and 45% of the atoms' spin on one Al, it has 4 P at 2.54 to 2.76 Å and 2 Al at 3.36 Å, where Ca had 6 P at 2.84 to 3.04 Å and 2 Al at 3.38 Å (of which 2 P are now 3.30 to 3.33 Å away). At a charge of −1, it has 4 P at 2.64 to 2.86 Å and 2 Al at 3.36 Å, where Ca had 6 P at 2.84 to 3.04 Å and 2 Al at 3.38 Å (of which 2 P are now 3.33 Å away).", "The charge 0 is stable by only 0.11 eV, which is within this method's error, so it may not be stable at all."]}, "run_times": {"this_property": ["Our DFT code, r²SCAN single point (18 atoms, 24 k-points): 9 s on 4 vCPUs (Intel Xeon Platinum 8375C).", "Our DFT code, HSE06 single point with band energies (18 atoms, 36 k-points, bands at 1 k-point): 3.3 min on 16 vCPUs (AMD EPYC).", "Our DFT code, r²SCAN single point with band energies (18 atoms, 50 k-points, bands at 4 k-points): 17 s on 4 vCPUs (Intel Xeon 6975P-C).", "Our DFT code, r²SCAN DFPT Γ-point phonons, permittivity and Born charges with their ground state (18 atoms, 48 k-points, further k-points of its own for the field's response): 5.5 min on 4 vCPUs (Intel Xeon 6975P-C).", "pydefect, finite-size charge corrections, 23 runs: 2 to 3 s each on 4 vCPUs (AMD EPYC), summing to 66 s.", "Its runs, timed or not, include those on the perfect crystal, and the semilocal search for the defect's structures."]}}